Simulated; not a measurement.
{"formula": "V6Ni7", "space_group": "R-3m", "property": "Bader charges", "method": {"name": "r²SCAN, with Bader's analysis of the density", "program": "our DFT code", "known_error": "In our tests on over 100 crystals, our DFT code's and VASP's mean charges of an element differed by 0.01 e in the median, and by about 0.3 e at most, in perchlorates, where our DFT code's match a calculation with all the electrons."}, "notes": ["Sites are numbered by element in the order of the structure's list, and are given only where an element's atoms differ by 0.05 e or more.", "A Bader charge is not an oxidation state: in a salt it's usually smaller, and in an alloy it also counts how the atoms share the space.", "Our own script averages the atoms' charges, and gives any maximum of the density on a bond between two like atoms of a non-metal or metalloid to those atoms.", "Electrons between the atoms, as in an electride, count as an atom's unless the density has a maximum there.", "The remaining notes are on the crystal's structure and ground state.", "r²SCAN can give a metal moments that are too large, or that the real one lacks, and can choose the wrong order.", "r²SCAN's large moments on V made several metals' volumes over 5% too large in our tests."], "values": {"mean_charges_e": {"V": 0.78, "Ni": -0.67}, "charges_of_unlike_sites_e": {"V1": 0.78, "V2": 0.98, "V3": 0.6, "Ni1": -0.56, "Ni2": -0.69}, "mean_basin_volumes_Å3": {"V": 11.1, "Ni": 12.4}}, "structure": {"cell": {"a": 4.643, "c": 24.656}, "sites": [["V", "6c", 0, 0, 0.1658], ["V", "6c", 0, 0, 0.3502], ["V", "6c", 0, 0, 0.4549], ["Ni", "3a", 0, 0, 0], ["Ni", "18h", 0.1661, 0.8339, 0.7455]], "relaxed_in": "r²SCAN", "starting_structure": "a calculated one from the Open Quantum Materials Database"}, "ground_state": {"method": "r²SCAN", "program": "our DFT code", "energy_above_hull_meV_per_atom": 45, "magnetic_order": "ferrimagnetic"}, "run_times": {"this_property": ["Our DFT code, r²SCAN single point with Bader charges (13 atoms, 784 k-points, spin-polarised): 31 s on 16 vCPUs (AMD EPYC)."]}}